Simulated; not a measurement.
{"formula": "Cs2Na3TlI6", "space_group": "C2/m", "property": "orbital make-up of the electronic states", "method": {"name": "r²SCAN+rVV10, with Löwdin's projections of the states", "program": "our DFT code", "known_error": "In our tests on 61 crystals, our DFT code and VASP agreed within 0.05 eV on a centre and 1 point on a share nine times in ten, but another choice of orbitals often changes a share by 10 to 60% of itself, and typically moves a centre by 0.1 eV, or by 0.3 for an early metal's d and 0.7 for a metal's p."}, "notes": ["Our DFT code projects the states on free atoms' orbitals, made orthogonal by Löwdin's method, and our own script averages over energy, so counts and shares are approximate.", "A shell's centre is the mean energy of the middle 80% of its filled states, over all its element's atoms, and its marks are the means around their 10% and 90% points. Its count includes its share of the bonds, so a formally empty shell has one too.", "Energies are from the valence-band top, and states are counted down to −17 eV. A shell may have gaps between its marks, so its centre is a mean and needn't be a level. Weight in a distant band can pull a mark far out, and the centre too.", "The shares of the highest filled and the lowest empty state are means over any states that are degenerate with them. Those within 0.3 eV can differ, since a flatter band nearby can outweigh that state.", "The rest of the states lies in shells that aren't named, such as most elements' outer s, or in no orbital, as between the atoms. Most metals' empty p shells aren't projected on, so their neighbours' counts and shares take in part of that weight.", "The empty d shell of Cs isn't projected on, so the other atoms' shares take in part of that weight.", "These states are calculated without spin–orbit coupling, which would split Cs 5p, I 5p and Tl 6p.", "The remaining notes are on the crystal's structure and ground state.", "Without spin–orbit coupling, the gap in r²SCAN+rVV10 of a halide of Tl or Pb is typically about 10% too narrow.", "With spin–orbit coupling a gap in r²SCAN+rVV10 is usually too narrow, so it needn't be nearer the real one than the gap without."], "structure": {"cell": {"a": 21.598, "b": 4.773, "c": 10.011, "beta": 106.71}, "sites": [["Cs", "4i", 0.3336, 0, 0.1682], ["Na", "2a", 0, 0, 0], ["Na", "4i", 0.3334, 0, 0.6633], ["Tl", "2c", 0, 0, 0.5], ["I", "4i", 0.1541, 0, 0.1117], ["I", "4i", 0.1718, 0, 0.5525], ["I", "4i", 0.4894, 0, 0.7567]], "relaxed_in": "r²SCAN+rVV10", "starting_structure": "a calculated one from the Alexandria database"}, "values": {"filled_shells": {"Cs 5p": {"electrons_per_atom": 6.0, "centre_eV": -7.46, "lower_mark_eV": -7.6, "upper_mark_eV": -7.4}, "Tl 6s": {"electrons_per_atom": 2.0, "centre_eV": -3.96, "lower_mark_eV": -4.5, "upper_mark_eV": -0.4}, "Tl 6p": {"electrons_per_atom": 0.9, "centre_eV": null, "lower_mark_eV": null, "upper_mark_eV": -0.9}, "I 5p": {"electrons_per_atom": 5.6, "centre_eV": -1.07, "lower_mark_eV": -1.9, "upper_mark_eV": -0.5}}, "shares_within_0.3_eV_of_the_valence_band_top_percent": {"I 5p": 83, "Tl 6s": 15, "the rest": 2}, "shares_within_0.3_eV_of_the_conduction_band_bottom_percent": {"Tl 6p": 66, "I 5p": 12, "the rest": 22}, "shares_of_the_highest_filled_state_percent": {"I 5p": 82, "Tl 6s": 17, "the rest": 1}, "shares_of_the_lowest_empty_state_percent": {"Tl 6p": 69, "I 5p": 14, "the rest": 17}}, "ground_state": {"method": "r²SCAN+rVV10", "program": "our DFT code", "energy_above_hull_meV_per_atom": 47, "magnetic_order": "none"}, "notes_on_the_results": {"notes": ["Part of Tl 6p lies far down, among the s bands, which pull its lower mark down to −11.3 eV, and can pull its centre too, which comes out at −2.68 eV, so neither is given as a value.", "The highest energy at which Cs 5p holds most of the states is −7.30 eV, and the next band begins 2.75 eV above that."]}, "run_times": {"this_property": ["Our DFT code, r²SCAN+rVV10 single point with density of states (12 atoms, 108 k-points, 864-point k-mesh for the density of states): 2.5 min on 16 vCPUs (Intel Xeon)."]}}